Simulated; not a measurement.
{"formula": "HfCoIrZn", "space_group": "F-43m", "property": "plasma frequency and Fermi velocity", "method": {"name": "r²SCAN", "program": "The DFT code and BoltzTraP2 26.3.1", "known_error": "In our tests on 28 metals, its plasma frequencies missed the measured ones by 13% in the median and were mostly too high, most of all in the magnets Fe and FeSn, at 1.7 and 2.6 times the measured."}, "notes": ["BoltzTraP2 interpolated the bands from 1590 irreducible k-points. The sums over the Fermi surface are at 300 K, without spin–orbit coupling, averaged over magnetic domains. The plasma frequency is Drude's, unscreened. All electrons are taken to have one mean free path λ, which isn't calculated. Correlations that make electrons heavier are left out.", "These are the figures of the magnetic order that is given, and can change much with that order.", "The remaining notes are on the crystal's structure and ground state.", "r²SCAN puts the magnetic metals Cr, Fe and Co too low in energy beside many of their compounds, so one that has been made can seem unstable, most of all where that element is among its competing phases.", "r²SCAN can give a metal moments that are too large, or that the real one lacks, and can choose the wrong order."], "caution": "The crystal's structure or ground state is in some doubt; see the notes after the results.", "structure": {"cell": {"a": 6.171}, "sites": [["Hf", "4a", 0, 0, 0], ["Co", "4c", 0.25, 0.25, 0.25], ["Ir", "4d", 0.75, 0.75, 0.75], ["Zn", "4b", 0.5, 0.5, 0.5]], "relaxed_in": "r²SCAN", "starting_structure": "a calculated one from the Open Quantum Materials Database"}, "values": {"plasma_frequency_eV": 2.96, "rms_fermi_velocity_1e5_m_per_s": 3.76, "resistivity_times_mean_free_path_1e-16_ohm_m2": 22.5}, "ground_state": {"method": "r²SCAN", "program": "dft", "energy_above_hull_meV_per_atom": 85, "magnetic_order": "antiferromagnetic"}, "notes_on_the_results": {"notes": ["On their own k-mesh, these sums have 0.35 states per eV and atom at the Fermi level.", "The remaining notes are on the crystal's structure and ground state.", "In its magnetic order, a distortion strains the crystal by up to 1.0%, which is averaged out in the structure that is given."]}, "run_times": {"this_property": ["r²SCAN single point with band energies, 10 runs (16 atoms, 1,024 k-points, spin-polarised): from 78 s (bands at 89 k-points) to 2.9 min (bands at 320 k-points) on 16 vCPUs, summing to 22 min.", "BoltzTraP2, band interpolation and Boltzmann transport, 4 runs (16 atoms, 20 bands): from 9 s (288 irreducible k-points) to 46 s (1,590 irreducible k-points) on 4 vCPUs (Intel Xeon), summing to 81 s.", "Together these used 6.1 vCPU-hours."]}}